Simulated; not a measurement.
{"subject": "ZnO with Sr on 2.78% of the Zn sites (1.2×10²¹ cm⁻³)", "series": ["Dopants on 2.78% of the Zn sites of ZnO (1.2×10²¹ cm⁻³)", "Sr on Zn in ZnO"], "host": {"name": "ZnO", "space_group": "P6_3mc", "conventional_vectors_ang": {"a": [3.235, 0.0, 0.0], "b": [-1.618, 2.802, 0.0], "c": [0.0, 0.0, 5.212]}, "about": "Its lattice was relaxed beforehand in our DFT code, with r²SCAN.", "conduction_edge_at": "Γ", "valence_edge_at": "Γ"}, "cell": {"about": "One neutral dopant in a periodic cell with the undoped lattice, so the dopants form an ordered array, all of them substitutional, with no pairs, clusters or compensating defects. It doesn't show whether so much can be dissolved, or how much of it would be active in a real sample. In particular, one neutral dopant can't form a negative DX centre by taking another's electron.", "formula": "Zn35O36Sr", "nearest_dopants_apart_ang": 9.7, "vectors_ang": [[9.706, 0.0, 0.0], [4.853, 8.406, 0.0], [0.0, 0.0, 10.423]]}, "structure": {"method": "r²SCAN in VASP 6.6.1 (our patched build), on a k-mesh of 3×3×3, through Γ, with our own optimiser. PBEsol first relaxed 6 starts with no symmetry in a cell of 72 atoms: the dopant on its site, with its neighbours moved out or in, with a bond broken in either of two ways, and shaken. r²SCAN then relaxed the lowest few there, each with the symmetry that it nearly had, and the best once more with no symmetry and a bond stretched. A form with less symmetry is taken only if it's lower by about 0.03 eV. In r²SCAN, a dopant whose valence differs from the replaced atom's began with a moment, and unless one is given lost it, or was lower without it. A hybrid's own relaxation, which wasn't run, might trap a carrier that this leaves free.", "site": "Zn site, beside 4 O", "point_group": "3m", "keeps_the_site's_symmetry": true, "dopant's_move_ang": 0.01, "bonds_ang": ["O 2.297", "O 2.297", "O 2.297", "O 2.342"], "the_replaced_atom's_bonds_ang": ["O 1.971", "O 1.971", "O 1.971", "O 1.978"], "atoms_near_the_dopant_ang": ["Sr 0.000 0.000 0.000", "O -1.873 -1.081 -0.775", "O 0.000 2.163 -0.775", "O 1.873 -1.081 -0.775", "O 0.000 0.000 2.342", "O 0.000 0.000 -3.177", "Zn 1.633 2.852 -0.017", "Zn -1.653 -2.840 -0.017", "Zn 3.286 -0.011 -0.017", "Zn 1.653 -2.840 -0.017", "Zn -3.286 -0.011 -0.017", "Zn -1.633 2.852 -0.017", "Zn -1.655 -0.955 2.711", "Zn 0.000 1.911 2.711", "Zn 1.655 -0.956 2.711", "Zn -1.672 -0.965 -2.709", "Zn 0.000 1.931 -2.709", "Zn 1.672 -0.965 -2.709", "O 1.604 2.791 1.965", "O -1.615 -2.785 1.965", "O 3.220 -0.006 1.965", "O 1.615 -2.785 1.965", "O -3.220 -0.006 1.965", "O -1.605 2.791 1.965", "O 3.229 1.864 -0.625", "O 0.000 -3.728 -0.625", "O -3.229 1.864 -0.625"]}, "lattice_strain": {"method": "r²SCAN in VASP 6.6.1 (our patched build): the doped cell's stress, less the undoped cell's and corrected for the plane waves' cutoff and the forces left on its atoms, over the host's stiffness. This is the strain that would free the cell, to first order, averaged over the dopant's orientations. It includes the free carriers' own effect. The bands below are at the undoped lattice, and the gap's further change is the undoped host's under this strain, in r²SCAN.", "known_error": "Against measured lattices, for 17 dopants in Si, Ge, diamond, GaAs, GaSb and two oxides, the median error in the strain over the dopants' density was 0.25 Å³, or 9%, with every sign right, which passed our check. In those oxides, Nb's in SrTiO₃ was 1% too large, and Sn's in In₂O₃ 37% too small. It has no layered host.", "mean_linear_strain_percent": 0.528, "by_axis_percent": {"across c": 0.602, "along c": 0.379}, "linear_strain_over_the_dopants'_density_ang3": 4.49, "gap's_further_change_eV": -0.021}, "bands": {"method": "Each method is a self-consistent run in VASP 6.6.1 (our patched build) on the structure above, with a Gaussian smearing of 0.08 eV and no spin–orbit coupling. Our own script unfolds its orbitals by projecting them on the host's Bloch states. A doped cell's band edge is where most of the weight of the host's edge state has gone, so the dopant's own states may lie in the gap beyond it. Where the dopant splits degenerate states, an edge or valley is the mean of those that fold onto one k-point of the cell. Changes are from the same cell with no dopant, and an edge's own shift is against the mean potential at the cores of the host's atoms beyond the dopant's neighbours. A share on an atom is that of the weight within all the atoms' spheres. Carriers count as free where over half of their orbital (or 35%, if that gives a whole number of them) lies on the host's few states nearest the edge, or nearly all on its nearest dozen, and the edge itself holds some. Two filled orbitals that share one such state evenly count as one. The plane waves reach 430 eV, with the PAW files O_GW, Sr_sv and Zn_GW. The array folds host states near the conduction edge onto each other, and the dopant's self-consistent potential mixes them. The scattering potential is the root-mean-square matrix element between those that first become nearly level, about 1.05 eV from the edge and 0.60 Å⁻¹ apart, times the cell's volume. Where a second band is nearly level at the same wavevector, the mean includes the element with it too, which may be zero by symmetry. In the Born approximation the rate of scattering between them goes as its square. It isn't a mobility, and says nothing of scattering between other states. It's left out where the dopant mixes them strongly with further levels.", "known_error": "For 11 isovalent dopants in tetrahedral hosts and In₂O₃, HSE06's change of gap, with the lattice free, always had the measured sign, and a median error of 0.02 eV, or 18% (15 to 34% in the meta-GGAs). It missed our check on the differences between one host's dopants. In our tests on F in ZnO and Al in Si, a cutoff of 620 eV with finer grids moved the meta-GGAs' change of gap, Fermi level and mass by at most 1%. For Al in 54 atoms of Si, a finer k-mesh moved HSE06's by 3%, 1% and under 1%. The array's shape matters. For 147 dopants in two shapes of cell, scaled to one concentration, r²SCAN's change of gap differed by a median of 0.012 eV (28% of it), and for one in ten by over 0.04 eV, or more than its own size.", "HSE06, a screened hybrid": {"k_mesh": "2×2×2, shifted off Γ", "spin": "It was run without spin.", "outcome": "It gives no free carriers.", "undoped_gap_eV": 2.514, "gap_change_eV": 0.073, "conduction_edge": {"shift_eV": 0.082, "weight_kept_percent": 95, "on_the_dopant_percent": 0.7}, "valence_edge": {"shift_eV": 0.009, "weight_kept_percent": 94, "on_the_dopant_percent": 0.2}, "gap_between_the_cell's_filled_and_empty_bands_at_the_k_points_run_eV": 2.587, "conduction_band_at_the_level_that_one_electron_for_each_dopant_would_reach": {"slope_over_the_undoped_band's": 1.0, "with_only_the_seven_nearest_put_down_to_the_array": 1.0, "with_the_array's_own_slowing": 0.99, "weight_kept_percent": 95, "on_the_dopant_percent": 0.5, "mostly_in_its_shell": "s", "on_the_replaced_atom_when_undoped_percent": 1.3}, "scattering_potential_for_electrons_eV_ang3": 59.0}, "r²SCAN, a meta-GGA": {"k_mesh": "4×4×4, shifted off Γ", "spin": "It was run without spin.", "outcome": "It gives no free carriers.", "undoped_gap_eV": 1.232, "gap_change_eV": 0.075, "conduction_edge": {"shift_eV": 0.09, "weight_kept_percent": 94, "on_the_dopant_percent": 0.7}, "valence_edge": {"shift_eV": 0.015, "weight_kept_percent": 93, "on_the_dopant_percent": 0.2}, "gap_between_the_cell's_filled_and_empty_bands_at_the_k_points_run_eV": 1.308, "conduction_band_at_the_level_that_one_electron_for_each_dopant_would_reach": {"slope_over_the_undoped_band's": 1.0, "with_only_the_seven_nearest_put_down_to_the_array": 1.0, "with_the_array's_own_slowing": 0.99, "weight_kept_percent": 95, "on_the_dopant_percent": 0.5, "on_the_replaced_atom_when_undoped_percent": 1.2}, "scattering_potential_for_electrons_eV_ang3": 53.0}, "TASK, a meta-GGA made for band gaps": {"k_mesh": "4×4×4, shifted off Γ", "spin": "It was run without spin.", "outcome": "It gives no free carriers.", "undoped_gap_eV": 2.069, "gap_change_eV": 0.075, "conduction_edge": {"shift_eV": 0.094, "weight_kept_percent": 95, "on_the_dopant_percent": 0.6}, "valence_edge": {"shift_eV": 0.02, "weight_kept_percent": 93, "on_the_dopant_percent": 0.2}, "gap_between_the_cell's_filled_and_empty_bands_at_the_k_points_run_eV": 2.143, "conduction_band_at_the_level_that_one_electron_for_each_dopant_would_reach": {"slope_over_the_undoped_band's": 1.0, "with_only_the_seven_nearest_put_down_to_the_array": 1.0, "with_the_array's_own_slowing": 0.98, "weight_kept_percent": 94, "on_the_dopant_percent": 0.4, "on_the_replaced_atom_when_undoped_percent": 1.2}, "scattering_potential_for_electrons_eV_ang3": 66.0}, "LAK, a meta-GGA made for gaps and bonding": {"k_mesh": "4×4×4, shifted off Γ", "spin": "It was run without spin.", "outcome": "It gives no free carriers.", "undoped_gap_eV": 1.465, "gap_change_eV": 0.076, "conduction_edge": {"shift_eV": 0.091, "weight_kept_percent": 95, "on_the_dopant_percent": 0.7}, "valence_edge": {"shift_eV": 0.015, "weight_kept_percent": 93, "on_the_dopant_percent": 0.2}, "gap_between_the_cell's_filled_and_empty_bands_at_the_k_points_run_eV": 1.54, "conduction_band_at_the_level_that_one_electron_for_each_dopant_would_reach": {"slope_over_the_undoped_band's": 1.0, "with_only_the_seven_nearest_put_down_to_the_array": 1.0, "with_the_array's_own_slowing": 0.99, "weight_kept_percent": 95, "on_the_dopant_percent": 0.5, "on_the_replaced_atom_when_undoped_percent": 1.2}, "scattering_potential_for_electrons_eV_ang3": 56.0}, "agreement": "The methods agree on the number of free carriers. At the undoped lattice the gap widens in HSE06, r²SCAN, TASK and LAK."}, "run_times": ["PBEsol relaxation of a doped cell in VASP, 6 runs (72 atoms): 443 to 1,204 s each on 8 vCPUs (AMD EPYC).", "r²SCAN relaxation of a doped cell in VASP, 2 runs (72 atoms): 1,158 to 2,623 s each on 32 vCPUs (AMD EPYC).", "r²SCAN stress of the doped cell in VASP (72 atoms): 2,065 s on 16 vCPUs (Intel Xeon).", "r²SCAN stress of the undoped cell in VASP (72 atoms): 1,327 s on 16 vCPUs (AMD EPYC).", "r²SCAN bands of the doped cell in VASP (72 atoms): 1,226 s on 32 vCPUs (Intel Xeon).", "r²SCAN bands of the undoped cell in VASP (72 atoms): 397 s on 32 vCPUs (AMD EPYC).", "TASK bands of the doped cell in VASP (72 atoms): 903 s on 32 vCPUs (AMD EPYC).", "TASK bands of the undoped cell in VASP (72 atoms): 701 s on 32 vCPUs (AMD EPYC).", "LAK bands of the doped cell in VASP (72 atoms): 631 s on 32 vCPUs (AMD EPYC).", "LAK bands of the undoped cell in VASP (72 atoms): 556 s on 32 vCPUs (AMD EPYC).", "HSE06 bands of the doped cell in VASP (72 atoms): 5,357 s on 32 vCPUs (AMD EPYC).", "HSE06 bands of the undoped cell in VASP (72 atoms): 3,887 s on 32 vCPUs (Intel Xeon)."]}